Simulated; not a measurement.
{"formula": "Co2NiGe", "space_group": "P4/mmm", "property": "orbital make-up of the electronic states", "method": {"name": "r²SCAN, with Löwdin's projections of the states", "program": "our DFT code", "known_error": "In our tests on 61 crystals, our DFT code and VASP agreed within 0.05 eV on a centre and 1 point on a share nine times in ten, but another choice of orbitals often changes a share by 10 to 60% of itself, and typically moves a centre by 0.1 eV, or by 0.3 for an early metal's d and 0.7 for a metal's p."}, "notes": ["Our DFT code projects the states on free atoms' orbitals, made orthogonal by Löwdin's method, and our own script averages over energy, so counts and shares are approximate.", "A shell's centre is the mean energy of the middle 80% of its filled states, over all its element's atoms, and its marks are the means around their 10% and 90% points. Its count includes its share of the bonds, so a formally empty shell has one too.", "Energies are from the Fermi level, and states are counted down to −12 eV, or −17 for Ge 4s and Ge 4p. A shell may have gaps between its marks, so its centre is a mean and needn't be a level. Weight in a distant band can pull a mark far out, and the centre too.", "Densities of states are of both spins, and are converged to about 5%, except beside narrow peaks and in dips. Those at the Fermi level are averaged over about 0.1 eV, so beside a steep edge they take in its tail.", "The rest of the states lies in shells that aren't named, such as most elements' outer s, or in no orbital, as between the atoms. Most metals' empty p shells aren't projected on, so their neighbours' counts and shares take in part of that weight.", "The remaining notes are on the crystal's structure and ground state.", "r²SCAN puts the magnetic metals Cr, Fe and Co too low in energy beside many of their compounds, so one that has been made can seem unstable, most of all where that element is among its competing phases.", "r²SCAN can give a metal moments that are too large, or that the real one lacks, and can choose the wrong order."], "structure": {"cell": {"a": 3.483, "c": 3.757}, "sites": [["Co", "2e", 0, 0.5, 0.5], ["Ni", "1a", 0, 0, 0], ["Ge", "1c", 0.5, 0.5, 0]], "relaxed_in": "r²SCAN", "starting_structure": "a calculated one from the Alexandria database"}, "values": {"filled_shells": {"Co 3d": {"electrons_per_atom": 7.8, "centre_eV": -2.52, "lower_mark_eV": -4.6, "upper_mark_eV": -0.6}, "Ni 3d": {"electrons_per_atom": 8.9, "centre_eV": -2.01, "lower_mark_eV": -4.1, "upper_mark_eV": -0.8}, "Ge 4s": {"electrons_per_atom": 1.5, "centre_eV": -9.78, "lower_mark_eV": -11.7, "upper_mark_eV": -3.2}, "Ge 4p": {"electrons_per_atom": 3.1, "centre_eV": -4.87, "lower_mark_eV": -7.3, "upper_mark_eV": -1.9}}, "states_at_the_fermi_level_per_eV_per_atom": 0.34, "mean_states_per_eV_per_atom_in_ranges_from_the_fermi_level": {"−1.5 to 0 eV": 1.37, "−0.3 to 0 eV": 0.71, "0 to 0.3 eV": 0.25, "0 to 1.5 eV": 0.68}, "shares_at_the_fermi_level_percent": {"Co 3d": 66, "Ni 3d": 14, "Ge 4p": 12, "Ge 4s": 2, "the rest": 6}, "states_at_the_fermi_level_per_eV_per_atom_of_its_element": {"Co 3d": 0.45, "Ni 3d": 0.19, "Ge 4s": 0.034, "Ge 4p": 0.16}}, "ground_state": {"method": "r²SCAN", "program": "our DFT code", "energy_above_hull_meV_per_atom": 57, "magnetic_order": "antiferromagnetic"}, "notes_on_the_results": {"notes": ["Within 1.5 eV of the Fermi level the density of states, per eV and atom and averaged over about 0.1 eV, is highest (2.37) at the lower end of that range. Within 1.5 eV of the Fermi level it is lowest (0.24) at +0.15 eV."]}, "run_times": {"this_property": ["Our DFT code, r²SCAN single point with density of states (8 atoms, 500 k-points, 3,249-point k-mesh for the density of states, spin-polarised): 18 s on 16 vCPUs (Intel Xeon)."]}}